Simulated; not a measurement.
{"formula": "C12H13N3O5", "space_group": "P-1", "property": "refractive index and optical absorption", "method": {"name": "r²SCAN+rVV10 by independent particles, moved to HSE06's gap, without excitons, local fields, phonons or spin–orbit coupling", "program": "dft", "known_error": "In our tests on three crystals of molecules or rare-gas atoms the refractive index was 6 to 9% too high, partly because their relaxed cells are denser than the measured ones."}, "notes": ["Local fields, which are strong in a molecule or a molecular ion, would lower the index most along its bonds, and can halve the birefringence, though they hardly changed a carbonate's.", "The onsets rest on HSE06's gap, which is too narrow in such crystals, and leave out excitons, which lower a real edge and so take back much of that error, or reverse it. In our two tests, that gap lay 0.3 and 0.4 eV above the measured edge of absorption.", "Coordinates of k are in the reciprocal axes of the conventional cell.", "The remaining notes are on the crystal's structure and ground state.", "In a crystal of molecules, the gap in r²SCAN+rVV10 was typically 35 to 45% narrower than by G₀W₀ in our tests."], "values": {"refractive_index_at_long_wavelengths": 1.79, "electronic_permittivity": 3.22, "refractive_index_at_589_nm": 1.85, "refractive_index_at_589_nm_by_polarisation": {"at 40° from b": 1.52, "at 53° from c": 1.9, "at 37° from c": 2.09}, "birefringence_at_long_wavelengths": 0.488, "birefringence_at_589_nm": 0.572, "abbe_number": 18, "onset_of_direct_absorption_at_1_per_μm_eV": 4.1, "onset_above_band_gap_eV": 0.0, "onset_of_direct_absorption_at_10_per_μm_eV": 4.11, "direct_absorption_at_589_nm_per_μm": 0, "efficiency_of_an_ideal_solar_cell_0.5_μm_thick_by_direct_absorption_percent": 0.0}, "structure": {"cell": {"a": 7.342, "b": 8.529, "c": 10.464, "alpha": 72.35, "beta": 69.73, "gamma": 75.59}, "sites": [["C", "2i", 0.0072, 0.237, 0.1564], ["C", "2i", 0.0306, 0.2618, 0.5025], ["C", "2i", 0.0365, 0.3082, 0.3602], ["C", "2i", 0.0758, 0.7463, 0.705], ["C", "2i", 0.0927, 0.841, 0.3718], ["C", "2i", 0.0919, 0.8221, 0.9053], ["C", "2i", 0.1825, 0.411, 0.2916], ["C", "2i", 0.2513, 0.5014, 0.1433], ["C", "2i", 0.2625, 0.7917, 0.63], ["C", "2i", 0.2761, 0.8683, 0.8301], ["C", "2i", 0.3603, 0.8537, 0.6913], ["C", "2i", 0.3755, 0.9291, 0.9019], ["H", "2i", 0.0255, 0.8834, 0.2867], ["H", "2i", 0.025, 0.8347, 1.0122], ["H", "2i", 0.1159, 0.949, 0.3956], ["H", "2i", 0.1334, 0.5315, 0.095], ["H", "2i", 0.1528, 0.2655, 0.0962], ["H", "2i", 0.1979, 0.3227, 0.6074], ["H", "2i", 0.2383, 0.7699, 0.3345], ["H", "2i", 0.3, 0.6156, 0.135], ["H", "2i", 0.3333, 0.7751, 0.5243], ["H", "2i", 0.3748, 0.4249, 0.0839], ["H", "2i", 0.3693, 0.4843, 0.3764], ["H", "2i", 0.3992, 0.9859, 0.1146], ["H", "2i", 0.5034, 0.8898, 0.6325], ["O", "2i", 0.2005, 0.2894, 0.7699], ["O", "2i", 0.3039, 0.9302, 0.0272], ["O", "2i", 0.3853, 0.3562, 0.8618], ["O", "2i", 0.4555, 0.0215, 0.1757], ["O", "2i", 0.4535, 0.4064, 0.6349], ["N", "2i", 0.1662, 0.3315, 0.5146], ["N", "2i", 0.2561, 0.4224, 0.3885], ["N", "2i", 0.347, 0.3507, 0.7578]], "relaxed_in": "r²SCAN+rVV10", "starting_structure": "a measured one from the Crystallography Open Database"}, "ground_state": {"method": "r²SCAN+rVV10", "program": "dft", "energy_above_hull_meV_per_atom": 301, "magnetic_order": "none"}, "notes_on_the_results": {"notes": ["Every transition is moved up by 0.72 eV, which makes the least direct gap 4.10 eV, as in HSE06. That is also its band gap.", "The transition across r²SCAN+rVV10's least direct gap, at the zone-boundary point k = (0.5, 0, 0.5), is allowed: its Kane energy 2|p|²/m is 1.96 eV, as a mean over polarisations.", "Some polarisation reaches 1 per μm at 4.10 eV, and at 4.71 eV all of them do, a spread of 0.62 eV. The first polarisation lies at 29° from c and the last at 38° from b, 88° apart.", "Up to 11 eV, the mean ε₂, smoothed by 0.1 eV, has peaks of 4.2 at 4.4 eV, 4.7 at 6.4 eV and 1.0 at 8.6 eV.", "The remaining notes are on the crystal's structure and ground state.", "Its volume ends 7% smaller than in the measured structure from which it began. The calculation leaves out thermal and zero-point expansion."]}, "run_times": {"this_property": ["HSE06 single point with band energies (66 atoms, 12 k-points, bands at 7 k-points): 30 s on 16 vCPUs (AMD EPYC).", "r²SCAN+rVV10 single point with independent-particle optics (66 atoms, 36 k-points, 254 bands, k·p interpolation between the k-points): 73 s on 16 vCPUs (Intel Xeon).", "r²SCAN+rVV10 single point with independent-particle optics (66 atoms, 36 k-points, 1 k-point for the optics, 89 empty bands): 39 s on 16 vCPUs (AMD EPYC).", "Together these used 38 vCPU-minutes."]}}